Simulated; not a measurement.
{"formula": "Ba2SrO3", "space_group": "Immm", "property": "elastic stiffness", "method": {"name": "r²SCAN, from the stresses under strains of about 1% with the atoms relaxed, at 0 K", "program": "dft", "known_error": "In our tests of r²SCAN on semiconductors and insulators without moments, the bulk modulus was typically 6% from the measured one (167 crystals), and the shear modulus 4%, mostly too high (57)."}, "notes": ["The constants are the independent ones, in Voigt's notation, with x along a and y in the plane of a and b.", "The first three moduli are a polycrystal's, as Hill's means of Reuss's and Voigt's bounds, and they give the sound speeds and the Debye temperature. The hydrostatic bulk modulus is a single crystal's, in the limit of zero pressure. The minimum conductivity is Cahill's estimate of what vibrations alone would carry in the same solid fully disordered, at high temperature, and isn't the crystal's.", "An elastically stable crystal can still have unstable vibrations.", "The remaining notes are on the crystal's structure and ground state.", "The gap in r²SCAN is typically 20 to 30% too narrow, by our tests."], "structure": {"cell": {"a": 3.813, "b": 5.417, "c": 11.556}, "sites": [["Ba", "4i", 0, 0, 0.3346], ["Sr", "2a", 0, 0, 0], ["O", "2d", 0.5, 0, 0.5], ["O", "4j", 0.5, 0, 0.154]], "relaxed_in": "r²SCAN", "starting_structure": "a calculated one from the Alexandria database"}, "values": {"bulk_modulus_GPa": 79.7, "shear_modulus_GPa": 42.1, "young_modulus_GPa": 107, "poisson_ratio": 0.28, "elastically_stable": true, "elastic_constants_GPa": {"C11": 134, "C12": 46.2, "C13": 55.6, "C22": 141, "C23": 50.8, "C33": 136, "C44": 38.9, "C55": 46.5, "C66": 39.5}, "density_g_per_cm3": 5.71, "hydrostatic_bulk_modulus_GPa": 79.7, "bulk_modulus_bounds_GPa": [79.7, 79.7], "shear_modulus_bounds_GPa": [41.9, 42.3], "universal_anisotropy_index": 0.04, "bulk_over_shear_modulus": 1.89, "young_moduli_along_x_y_z_GPa": [106, 117, 105], "linear_compressibilities_along_x_y_z_per_TPa": [4.35, 4.22, 3.99], "longitudinal_sound_speed_km_per_s": 4.88, "transverse_sound_speed_km_per_s": 2.72, "mean_sound_speed_km_per_s": 3.02, "debye_temperature_K": 332, "minimum_lattice_thermal_conductivity_W_per_m_K": 0.78}, "ground_state": {"method": "r²SCAN", "program": "dft", "energy_above_hull_meV_per_atom": 21, "magnetic_order": "none"}, "run_times": {"this_property": ["r²SCAN relaxation in a fixed cell for the elastic constants, 6 runs (6 atoms, 144 k-points): from 11 s (3 steps) to 16 s (4 steps) on 4 vCPUs (AMD EPYC), summing to 78 s."]}}